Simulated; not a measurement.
{"material": "amorphous Sc₂Ti₂O₇ on Si", "family": "amorphous insulators on silicon, germanium and other cubic channels", "design": {"channel": "Si", "host": "Ti", "guest": "Sc", "share": 0.5, "nitrogen": 0}, "what": "one cell of amorphous Sc₂Ti₂O₇", "formula": "Sc20Ti20O70", "method": "Quenched from the melt with the learned potential PET-MAD, which also gave the vibrations, and relaxed with its cell in r²SCAN (our DFT code). The gap with vibrations is from one snapshot, so its difference from the gap at rest is noisy. A gap is at Γ. It passes over one filled level for every 20 anions, and up to as many empty ones that are spread over fewer than ten atoms. The optical permittivity is from r²SCAN in VASP.", "check_against_measurements": {"summary": "This method failed its check, against internal photoemission from one group on 12 channels and photoemission from seven groups on silicon. Between channels, a change in the insulator's conduction edge over the channel's valence edge was 0.68 eV off (root mean square), where 0.5 was allowed and predicting no change gives 0.70. A change of insulator was 0.69 eV off for electrons, against 0.64, and 0.87 for holes, against 0.92. Without silica, both were about twice as far off as predicting no change. Against internal photoemission, the conduction edges of insulators other than silica lay 0.5 eV too low on silicon, on average, and 0.5 eV too high on germanium. Barriers for holes were 0.7 eV too high on average, and Al₂O₃'s and HfO₂'s on silicon 0.9 to 2.3 eV too high. Nine of the alloy channels weren't compared, SiGe among them. The channel's gap, which the barrier for electrons subtracts, is unchecked, as are the density, the permittivity and the bonds.", "properties": {}}, "caveats": ["By our own rule, a cell is partly crystallised if its cations' strongest Bragg peak is over half a perfect crystal's. Glassy ones have 0.15 to 0.4 of it, and some lie between.", "The hybrid's gaps of these glasses can miss those of real films by about 2 eV either way. Silica's is 9.9 eV against a measured 8.9 (Afanas'ev and Stesmans, 2000)."], "quench_ps": 14.4, "partly_crystallised": false, "density_g_cm3": 3.399, "optical_permittivity_zz": 4.345, "gap_ev": {"r2scan": 3.468, "hse06": 4.679, "dielectric_dependent_pbe0": 5.257, "dielectric_dependent_pbe0_with_vibrations": 5.016}, "cations": {"Sc": {"anions_around": 6.1, "median_bond_angstrom": 2.121}, "Ti": {"anions_around": 5.05, "median_bond_angstrom": 1.892}}, "largest_force_left_ev_angstrom": 0.047, "structure_from_learned_potential": {"lattice_angstrom": [[11.331, 0.0, 0.0], [0.0, 11.331, 0.0], [0.0, 0.0, 11.331]], "sites_fractional": [["Ti", 0.0478, 0.0251, 0.6482], ["O", 0.9739, 0.4196, 0.9853], ["O", 0.2007, 0.6952, 0.777], ["Ti", 0.7272, 0.765, 0.5448], ["Sc", 0.8759, 0.1954, 0.8088], ["Ti", 0.4081, 0.4096, 0.7456], ["O", 0.6363, 0.8756, 0.9779], ["Sc", 0.9436, 0.6011, 0.9776], ["Sc", 0.712, 0.0167, 0.6839], ["O", 0.6536, 0.6275, 0.5077], ["Sc", 0.9166, 0.1057, 0.1294], ["O", 0.652, 0.843, 0.6645], ["O", 0.2991, 0.2695, 0.3818], ["Sc", 0.1401, 0.7696, 0.072], ["Sc", 0.1722, 0.2174, 0.7949], ["Sc", 0.1686, 0.5226, 0.8187], ["O", 0.0005, 0.7756, 0.9597], ["O", 0.314, 0.9194, 0.6816], ["Sc", 0.2344, 0.0704, 0.031], ["O", 0.5177, 0.3184, 0.8358], ["O", 0.5145, 0.6284, 0.0035], ["O", 0.4109, 0.8286, 0.8528], ["O", 0.8084, 0.0026, 0.8328], ["Ti", 0.986, 0.3938, 0.6147], ["O", 0.2346, 0.5259, 0.3685], ["O", 0.8485, 0.9482, 0.0581], ["Sc", 0.5772, 0.6804, 0.3369], ["O", 0.1512, 0.358, 0.2204], ["O", 0.7845, 0.5311, 0.0144], ["O", 0.8399, 0.22, 0.4027], ["O", 0.1795, 0.1175, 0.6414], ["O", 0.7871, 0.3532, 0.865], ["O", 0.5331, 0.0274, 0.7366], ["O", 0.1408, 0.7338, 0.5255], ["Ti", 0.9575, 0.7368, 0.2523], ["Ti", 0.3667, 0.5655, 0.0115], ["O", 0.6698, 0.3403, 0.1123], ["O", 0.8932, 0.088, 0.6177], ["O", 0.195, 0.9071, 0.948], ["O", 0.577, 0.1166, 0.9591], ["Sc", 0.3467, 0.0655, 0.584], ["O", 0.6811, 0.0493, 0.1545], ["O", 0.9985, 0.5885, 0.8101], ["O", 0.7015, 0.0571, 0.4996], ["Ti", 0.1048, 0.3695, 0.0606], ["Ti", 0.8111, 0.3545, 0.0269], ["O", 0.4083, 0.9842, 0.0654], ["O", 0.0405, 0.3387, 0.4808], ["Ti", 0.476, 0.1566, 0.8242], ["O", 0.1004, 0.8333, 0.2328], ["Sc", 0.6701, 0.6355, 0.0908], ["O", 0.0433, 0.9757, 0.4901], ["O", 0.0711, 0.8858, 0.7369], ["Sc", 0.7333, 0.88, 0.2064], ["O", 0.0057, 0.1072, 0.2976], ["O", 0.3093, 0.7095, 0.0574], ["Ti", 0.5227, 0.0857, 0.121], ["O", 0.8083, 0.7195, 0.1803], ["O", 0.8251, 0.3723, 0.6109], ["O", 0.4489, 0.7101, 0.656], ["O", 0.0172, 0.3084, 0.7451], ["O", 0.4717, 0.135, 0.4575], ["O", 0.9783, 0.6357, 0.3726], ["Sc", 0.6721, 0.3729, 0.7383], ["O", 0.3851, 0.4572, 0.5822], ["O", 0.577, 0.7769, 0.1823], ["O", 0.3278, 0.1287, 0.8726], ["O", 0.2737, 0.0273, 0.4236], ["O", 0.2418, 0.3747, 0.7544], ["Sc", 0.8882, 0.038, 0.4282], ["Ti", 0.4911, 0.5887, 0.5673], ["Ti", 0.3552, 0.1211, 0.3179], ["Ti", 0.5383, 0.3956, 0.1945], ["O", 0.3873, 0.4521, 0.1384], ["O", 0.1639, 0.2447, 0.9843], ["Sc", 0.9979, 0.2817, 0.32], ["Ti", 0.2455, 0.8427, 0.8067], ["O", 0.1888, 0.5001, 0.9984], ["Sc", 0.9874, 0.9452, 0.9193], ["O", 0.4557, 0.2164, 0.1836], ["Sc", 0.1303, 0.9807, 0.3283], ["O", 0.0284, 0.642, 0.1375], ["O", 0.4092, 0.2281, 0.6669], ["O", 0.6632, 0.8418, 0.3996], ["Sc", 0.4468, 0.3075, 0.4993], ["Ti", 0.7518, 0.2367, 0.5363], ["O", 0.0567, 0.0423, 0.0553], ["Sc", 0.4701, 0.8163, 0.0281], ["O", 0.0306, 0.0951, 0.8146], ["O", 0.9292, 0.2927, 0.1559], ["O", 0.7124, 0.1948, 0.7075], ["O", 0.0641, 0.5398, 0.6027], ["O", 0.4721, 0.9225, 0.5337], ["O", 0.3615, 0.5279, 0.8528], ["O", 0.5568, 0.4978, 0.7045], ["Ti", 0.7191, 0.0096, 0.9738], ["O", 0.2416, 0.0783, 0.211], ["O", 0.6219, 0.319, 0.5261], ["O", 0.8317, 0.177, 0.9856], ["Ti", 0.1146, 0.603, 0.4571], ["Ti", 0.2955, 0.408, 0.29], ["Sc", 0.031, 0.7133, 0.6804], ["O", 0.4417, 0.6397, 0.4238], ["O", 0.4721, 0.3943, 0.3395], ["O", 0.8739, 0.7609, 0.5939], ["Ti", 0.4766, 0.859, 0.7027], ["O", 0.4885, 0.0069, 0.2818], ["O", 0.6118, 0.54, 0.2259], ["O", 0.8795, 0.9002, 0.3091], ["Ti", 0.5615, 0.9907, 0.4282]]}, "structure_after_r2scan": {"lattice_angstrom": [[11.117, 0.034, 0.018], [0.034, 11.457, 0.195], [0.018, 0.195, 11.42]], "sites_fractional": [["Ti", 0.0485, 0.0219, 0.6607], ["O", 0.9598, 0.4137, 0.0278], ["O", 0.2128, 0.7026, 0.7595], ["Ti", 0.7263, 0.7733, 0.5502], ["Sc", 0.8769, 0.189, 0.8166], ["Ti", 0.4088, 0.3994, 0.7301], ["O", 0.6409, 0.8407, 0.9799], ["Sc", 0.9647, 0.602, 0.9697], ["Sc", 0.7094, 0.0284, 0.6878], ["O", 0.6643, 0.6334, 0.5138], ["Sc", 0.9129, 0.0866, 0.1599], ["O", 0.6593, 0.8554, 0.6724], ["O", 0.295, 0.2658, 0.3655], ["Sc", 0.1417, 0.7868, 0.0874], ["Sc", 0.1731, 0.2148, 0.7956], ["Sc", 0.1734, 0.5324, 0.7902], ["O", 0.0116, 0.7775, 0.9745], ["O", 0.3156, 0.9209, 0.6851], ["Sc", 0.2317, 0.0711, 0.043], ["O", 0.5177, 0.3172, 0.8362], ["O", 0.5161, 0.5941, 0.0356], ["O", 0.4194, 0.8223, 0.8523], ["O", 0.8009, 0.0092, 0.8418], ["Ti", 0.9817, 0.3933, 0.6064], ["O", 0.2435, 0.5153, 0.3479], ["O", 0.844, 0.9352, 0.0658], ["Sc", 0.6001, 0.6791, 0.3364], ["O", 0.1398, 0.353, 0.2042], ["O", 0.7932, 0.5927, 0.9809], ["O", 0.8662, 0.2432, 0.4425], ["O", 0.1805, 0.1176, 0.6464], ["O", 0.8034, 0.3447, 0.8803], ["O", 0.5246, 0.0349, 0.7248], ["O", 0.1435, 0.7019, 0.5076], ["Ti", 0.9687, 0.6944, 0.258], ["Ti", 0.3553, 0.5607, 0.9941], ["O", 0.6537, 0.3518, 0.094], ["O", 0.8919, 0.0847, 0.6398], ["O", 0.1975, 0.9131, 0.9498], ["O", 0.5709, 0.0987, 0.9493], ["Sc", 0.3519, 0.0723, 0.5881], ["O", 0.6658, 0.037, 0.1367], ["O", 0.0045, 0.6065, 0.8021], ["O", 0.7001, 0.0796, 0.5079], ["Ti", 0.1151, 0.3752, 0.0465], ["Ti", 0.8135, 0.3175, 0.0459], ["O", 0.4023, 0.9642, 0.0646], ["O", 0.0589, 0.3769, 0.4675], ["Ti", 0.4777, 0.1579, 0.8215], ["O", 0.073, 0.8214, 0.2555], ["Sc", 0.6883, 0.6681, 0.0795], ["O", 0.0341, 0.9686, 0.5075], ["O", 0.0688, 0.8813, 0.7441], ["Sc", 0.7284, 0.8897, 0.2251], ["O", 0.0265, 0.1172, 0.3202], ["O", 0.3033, 0.7066, 0.044], ["Ti", 0.5032, 0.0758, 0.1103], ["O", 0.8087, 0.7274, 0.219], ["O", 0.8142, 0.3934, 0.6194], ["O", 0.4586, 0.7172, 0.6429], ["O", 0.0124, 0.2979, 0.7306], ["O", 0.4681, 0.1433, 0.4524], ["O", 0.9842, 0.587, 0.3762], ["Sc", 0.6811, 0.3834, 0.7647], ["O", 0.3839, 0.4599, 0.5717], ["O", 0.5695, 0.7824, 0.19], ["O", 0.3285, 0.1287, 0.8711], ["O", 0.2705, 0.0291, 0.4353], ["O", 0.2433, 0.3721, 0.7572], ["Sc", 0.8901, 0.0653, 0.4479], ["Ti", 0.4985, 0.5899, 0.5642], ["Ti", 0.3471, 0.113, 0.313], ["Ti", 0.5435, 0.4482, 0.1585], ["O", 0.3619, 0.441, 0.1094], ["O", 0.1544, 0.2401, 0.9803], ["Sc", 0.0035, 0.2885, 0.3229], ["Ti", 0.2478, 0.8433, 0.8113], ["O", 0.172, 0.5101, 0.9704], ["Sc", 0.9884, 0.9455, 0.9319], ["O", 0.3932, 0.1836, 0.1505], ["Sc", 0.1276, 0.967, 0.351], ["O", 0.0456, 0.6306, 0.1405], ["O", 0.4122, 0.2401, 0.6573], ["O", 0.6706, 0.8505, 0.4066], ["Sc", 0.4424, 0.319, 0.4745], ["Ti", 0.7405, 0.2617, 0.5438], ["O", 0.0568, 0.0249, 0.0747], ["Sc", 0.4639, 0.8045, 0.0364], ["O", 0.0342, 0.0906, 0.8259], ["O", 0.8862, 0.2658, 0.19], ["O", 0.7063, 0.2115, 0.709], ["O", 0.0761, 0.526, 0.6215], ["O", 0.477, 0.9315, 0.5322], ["O", 0.3674, 0.5284, 0.841], ["O", 0.56, 0.4915, 0.6947], ["Ti", 0.7115, 0.9837, 0.9802], ["O", 0.2376, 0.0334, 0.2218], ["O", 0.6185, 0.3378, 0.4889], ["O", 0.8426, 0.1652, 0.0005], ["Ti", 0.1249, 0.5604, 0.4574], ["Ti", 0.2965, 0.3987, 0.2652], ["Sc", 0.0405, 0.7189, 0.6609], ["O", 0.4591, 0.6257, 0.414], ["O", 0.4694, 0.3937, 0.2973], ["O", 0.8798, 0.7652, 0.5788], ["Ti", 0.4801, 0.8589, 0.7022], ["O", 0.4922, 0.0175, 0.2821], ["O", 0.6423, 0.5511, 0.2232], ["O", 0.8389, 0.9933, 0.3019], ["Ti", 0.5662, 0.0071, 0.4313]]}, "run_times": ["r²SCAN and HSE06 on the channel's crystal in our DFT code (8 atoms): 26 s on 16 vCPUs (Intel Xeon).", "melt, quench and vibrations of the glass with PET-MAD, 6 runs (110 atoms): 2,311 to 3,301 s each on 4 vCPUs (AMD EPYC).", "r²SCAN relaxation of the glass in our DFT code, 6 runs (110 atoms): 186 to 826 s each on 16 vCPUs (AMD EPYC, Intel Xeon).", "levels of the glass in our DFT code, once with HSE06 and twice with dielectric-dependent PBE0, 6 runs (110 atoms): 238 to 871 s each on 16 vCPUs (AMD EPYC, Intel Xeon).", "melt and quench of the insulator on the channel with PET-MAD, 10 runs (225 atoms): 1,174 to 2,610 s each on 16 vCPUs (AMD EPYC).", "r²SCAN relaxation of the stack in our DFT code, 10 runs (225 atoms): 157 to 649 s each on 16 vCPUs (AMD EPYC, Intel Xeon)."]}